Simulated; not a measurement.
{"series": "A molecule breaks one of a surface atom's bonds (the etchant: HCl; the proton's relay: none; the surface: Si₀.₅Ge₀.₅(100)-(2×1), with one Cl on each dimer atom; the site: 4; the atom's end groups at first: Cl; the kind of bond: one to the solid; the earlier steps' gas: HCl)", "what_changes": "the number of earlier steps on that atom, and where an atom has unlike bonds the one that breaks", "about": "These values are gathered from the members' own records, and the series may have further members that aren't given here. A pair of members is compared in the methods that have both. The methods disagree on it if two put it in opposite orders, each by more than any stated margin, and it's otherwise too close to tell if one is within that margin. Signs are counted likewise. A percentage is null where the mean size is within the margin. Agreement between methods doesn't show that they're right.", "quantities": [{"quantity": "the barrier from the lowest earlier minimum on the surface to the saddle, in eV", "methods_and_checks": ["Plane-wave PAW DFT on slabs in VASP 6.6.1, with no zero-point terms. A learned potential proposed the structures, r²SCAN+rVV10 converged them, and any other method is a single point on those. Where 17 saddles from the same search were set against experiments, mostly for small molecules on silicon and metals, r²SCAN+rVV10's energy from the gas was off by 0.38 eV on average (70% of their mean size), and too low in 16. Against seven measured activation energies of eliminations from silanes, halodisilanes and germanes in the gas, r²SCAN+rVV10 with zero-point terms was off by 0.18 eV on average (8%), and missed our mark on the changes between like reactions (0.28 eV off, or about 100% of their mean size). On those molecules ωB97M-V (7%) and CCSD(T) (5%) met our marks. The highest step of one atom's removal didn't predict the measured activation energies of eight whole etches of Si and SiO₂, and missed our mark. Three of those, all by halogens or their atoms, had a stage for which no path to a stable product was found, and the other five were off by 0.8 eV on average (about 80%). These checks, and any counts of repeated searches, are from calculations in our DFT code, another code. The quickest 26 of 28 steps that were searched afresh in both codes had the same sort of outcome, though in one a search found only a part of the path. Their r²SCAN+rVV10 barriers and other energies differed by a mean 0.018 eV (under 2%), and by at most 0.05 eV but for two reaction energies (0.13 and 0.28 eV), whose searches probably found different products. The other 2 weren't compared. RPBE has no dispersion term, so can put a state that dispersion binds, as it does a large adsorbed molecule, far too high. The methods' agreement is therefore also counted without it. A value “on a cluster” is a hybrid's on the slab, corrected to the named method on a cluster that is cut from it, and so isn't independent of that hybrid's."]}, {"quantity": "the largest rise on the whole way from the reactants to the products, any desorption included, in eV", "methods_and_checks": ["Plane-wave PAW DFT on slabs in VASP 6.6.1, with no zero-point terms. A learned potential proposed the structures, r²SCAN+rVV10 converged them, and any other method is a single point on those. Where 17 saddles from the same search were set against experiments, mostly for small molecules on silicon and metals, r²SCAN+rVV10's energy from the gas was off by 0.38 eV on average (70% of their mean size), and too low in 16. Against seven measured activation energies of eliminations from silanes, halodisilanes and germanes in the gas, r²SCAN+rVV10 with zero-point terms was off by 0.18 eV on average (8%), and missed our mark on the changes between like reactions (0.28 eV off, or about 100% of their mean size). On those molecules ωB97M-V (7%) and CCSD(T) (5%) met our marks. The highest step of one atom's removal didn't predict the measured activation energies of eight whole etches of Si and SiO₂, and missed our mark. Three of those, all by halogens or their atoms, had a stage for which no path to a stable product was found, and the other five were off by 0.8 eV on average (about 80%). These checks, and any counts of repeated searches, are from calculations in our DFT code, another code. The quickest 26 of 28 steps that were searched afresh in both codes had the same sort of outcome, though in one a search found only a part of the path. Their r²SCAN+rVV10 barriers and other energies differed by a mean 0.018 eV (under 2%), and by at most 0.05 eV but for two reaction energies (0.13 and 0.28 eV), whose searches probably found different products. The other 2 weren't compared. RPBE has no dispersion term, so can put a state that dispersion binds, as it does a large adsorbed molecule, far too high. The methods' agreement is therefore also counted without it. A value “on a cluster” is a hybrid's on the slab, corrected to the named method on a cluster that is cut from it, and so isn't independent of that hybrid's."]}, {"quantity": "the saddle's energy from the gas, in eV", "methods_and_checks": ["Plane-wave PAW DFT on slabs in VASP 6.6.1, with no zero-point terms. A learned potential proposed the structures, r²SCAN+rVV10 converged them, and any other method is a single point on those. Where 17 saddles from the same search were set against experiments, mostly for small molecules on silicon and metals, r²SCAN+rVV10's energy from the gas was off by 0.38 eV on average (70% of their mean size), and too low in 16. Against seven measured activation energies of eliminations from silanes, halodisilanes and germanes in the gas, r²SCAN+rVV10 with zero-point terms was off by 0.18 eV on average (8%), and missed our mark on the changes between like reactions (0.28 eV off, or about 100% of their mean size). On those molecules ωB97M-V (7%) and CCSD(T) (5%) met our marks. The highest step of one atom's removal didn't predict the measured activation energies of eight whole etches of Si and SiO₂, and missed our mark. Three of those, all by halogens or their atoms, had a stage for which no path to a stable product was found, and the other five were off by 0.8 eV on average (about 80%). These checks, and any counts of repeated searches, are from calculations in our DFT code, another code. The quickest 26 of 28 steps that were searched afresh in both codes had the same sort of outcome, though in one a search found only a part of the path. Their r²SCAN+rVV10 barriers and other energies differed by a mean 0.018 eV (under 2%), and by at most 0.05 eV but for two reaction energies (0.13 and 0.28 eV), whose searches probably found different products. The other 2 weren't compared. RPBE has no dispersion term, so can put a state that dispersion binds, as it does a large adsorbed molecule, far too high. The methods' agreement is therefore also counted without it. A value “on a cluster” is a hybrid's on the slab, corrected to the named method on a cluster that is cut from it, and so isn't independent of that hybrid's."]}, {"quantity": "the adsorption energy, in eV", "methods_and_checks": ["Plane-wave PAW DFT on slabs in VASP 6.6.1, with no zero-point terms. A learned potential proposed the structures, r²SCAN+rVV10 converged them, and any other method is a single point on those. Where 17 saddles from the same search were set against experiments, mostly for small molecules on silicon and metals, r²SCAN+rVV10's energy from the gas was off by 0.38 eV on average (70% of their mean size), and too low in 16. Against seven measured activation energies of eliminations from silanes, halodisilanes and germanes in the gas, r²SCAN+rVV10 with zero-point terms was off by 0.18 eV on average (8%), and missed our mark on the changes between like reactions (0.28 eV off, or about 100% of their mean size). On those molecules ωB97M-V (7%) and CCSD(T) (5%) met our marks. The highest step of one atom's removal didn't predict the measured activation energies of eight whole etches of Si and SiO₂, and missed our mark. Three of those, all by halogens or their atoms, had a stage for which no path to a stable product was found, and the other five were off by 0.8 eV on average (about 80%). These checks, and any counts of repeated searches, are from calculations in our DFT code, another code. The quickest 26 of 28 steps that were searched afresh in both codes had the same sort of outcome, though in one a search found only a part of the path. Their r²SCAN+rVV10 barriers and other energies differed by a mean 0.018 eV (under 2%), and by at most 0.05 eV but for two reaction energies (0.13 and 0.28 eV), whose searches probably found different products. The other 2 weren't compared. RPBE has no dispersion term, so can put a state that dispersion binds, as it does a large adsorbed molecule, far too high. The methods' agreement is therefore also counted without it. A value “on a cluster” is a hybrid's on the slab, corrected to the named method on a cluster that is cut from it, and so isn't independent of that hybrid's."]}, {"quantity": "the reaction energy, in eV", "methods_and_checks": ["Plane-wave PAW DFT on slabs in VASP 6.6.1, with no zero-point terms. A learned potential proposed the structures, r²SCAN+rVV10 converged them, and any other method is a single point on those. Where 17 saddles from the same search were set against experiments, mostly for small molecules on silicon and metals, r²SCAN+rVV10's energy from the gas was off by 0.38 eV on average (70% of their mean size), and too low in 16. Against seven measured activation energies of eliminations from silanes, halodisilanes and germanes in the gas, r²SCAN+rVV10 with zero-point terms was off by 0.18 eV on average (8%), and missed our mark on the changes between like reactions (0.28 eV off, or about 100% of their mean size). On those molecules ωB97M-V (7%) and CCSD(T) (5%) met our marks. The highest step of one atom's removal didn't predict the measured activation energies of eight whole etches of Si and SiO₂, and missed our mark. Three of those, all by halogens or their atoms, had a stage for which no path to a stable product was found, and the other five were off by 0.8 eV on average (about 80%). These checks, and any counts of repeated searches, are from calculations in our DFT code, another code. The quickest 26 of 28 steps that were searched afresh in both codes had the same sort of outcome, though in one a search found only a part of the path. Their r²SCAN+rVV10 barriers and other energies differed by a mean 0.018 eV (under 2%), and by at most 0.05 eV but for two reaction energies (0.13 and 0.28 eV), whose searches probably found different products. The other 2 weren't compared. RPBE has no dispersion term, so can put a state that dispersion binds, as it does a large adsorbed molecule, far too high. The methods' agreement is therefore also counted without it. A value “on a cluster” is a hybrid's on the slab, corrected to the named method on a cluster that is cut from it, and so isn't independent of that hybrid's."], "members": [{"member": "0, (*Ge)₂(*GeCl)SiCl, bond to *Ge (a back bond)", "note": "Its own record lists a doubt. It's to the lowest product found, which is at another bond or site than the path. The path's own is +0.26 eV in r²SCAN+rVV10.", "r²SCAN+rVV10": 0.06, "HSE06-D3(BJ)": 0.15, "rev-vdW-DF2": 0.05, "RPBE": 0.83}, {"member": "0, (*Ge)₂(*GeCl)SiCl, bond to *GeCl (a dimer bond)", "note": "Its own record lists a doubt. It's to the lowest product found. The path's own is -0.13 eV in r²SCAN+rVV10. ", "r²SCAN+rVV10": -0.38, "HSE06-D3(BJ)": -0.36, "rev-vdW-DF2": -0.3, "RPBE": 0.62}, {"member": "1, (*Ge)₂SiCl₂, bond to *Ge (a back bond)", "note": "Its own record lists a doubt. Its layer is crowded, and the value includes that strain or its relief. It's to the lowest product found. This value counts from a form of the surface 0.27 eV below the prepared one in r²SCAN+rVV10. In that form Ge50's Cl and H have traded places, and the value includes their changing back. ", "r²SCAN+rVV10": -0.32, "HSE06-D3(BJ)": -0.2, "rev-vdW-DF2": -0.26, "RPBE": 0.33}, {"member": "2, (*Ge)SiCl₃, bond to *Ge (a back bond)", "note": "Its own record lists a doubt. Earlier steps left its group in a pit, and the value includes the relief of any strain there. Its layer is crowded, and the value includes that strain or its relief.", "r²SCAN+rVV10": -1.14, "HSE06-D3(BJ)": -0.87, "rev-vdW-DF2": -0.92, "RPBE": -2.27, "ωB97M-V on a cluster": -1.04}], "agreement": {"margin": 0.03, "all methods but RPBE and ωB97M-V on a cluster": {"on_each_member's_sign": {"agree": 4, "disagree": 0}, "on_each_pair's_order": {"agree": 6, "disagree": 0}}, "all methods": {"on_each_member's_sign": {"agree": 2, "disagree": 2}, "on_each_pair's_order": {"agree": 5, "disagree": 1}}, "HSE06-D3(BJ) against r²SCAN+rVV10": {"on_each_member's_sign": {"agree": 4, "disagree": 0}, "on_each_pair's_order": {"agree": 6, "disagree": 0}, "mean_difference": 0.125, "mean_absolute_difference_as_percent_of_the_mean_size": 26.3, "mean_absolute_difference_in_changes_between_members_as_percent_of_their_mean_size": 21.3}, "rev-vdW-DF2 against r²SCAN+rVV10": {"on_each_member's_sign": {"agree": 4, "disagree": 0}, "on_each_pair's_order": {"agree": 6, "disagree": 0}, "mean_difference": 0.0875, "mean_absolute_difference_as_percent_of_the_mean_size": 19.5, "mean_absolute_difference_in_changes_between_members_as_percent_of_their_mean_size": 19.4}, "RPBE against r²SCAN+rVV10": {"on_each_member's_sign": {"agree": 2, "disagree": 2}, "on_each_pair's_order": {"agree": 5, "disagree": 1}, "mean_difference": 0.323, "mean_absolute_difference_as_percent_of_the_mean_size": 186.8, "mean_absolute_difference_in_changes_between_members_as_percent_of_their_mean_size": 177.9}}}]}